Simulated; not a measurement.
{"formula": "Cs2HgI4", "space_group": "P2_1/m", "property": "surface energy and band edges", "of": {"face": "(0 0 1)", "termination": "Cs, with I at 0.46 Å beneath it as cut"}, "method": {"name": "r²SCAN+rVV10 on a slab, with HSE06 for the band edges that are marked so", "program": "dft", "known_error": "In our tests on ten faces, ionisation energies were on average 0.4 eV off in HSE06 and 0.8 in r²SCAN, and up to 1.1 and 1.7 too low (MgO), and seven faces' affinities 0.3 and 0.4 eV off on average, and up to 0.9 and 1.2; the surface energy is untested."}, "notes": ["The band edges are the crystal's own, and leave out the face's states in the gap.", "The cut breaks 9.4 Cs–I (3.84 to 3.91 Å) bonds per nm², for the two new faces together.", "The slab is bare and stoichiometric. A learned potential (PET-OMat) chose its cut and starting positions, from which r²SCAN+rVV10 relaxed it, with its middle held. A reconstruction may have been missed.", "The remaining notes are on the crystal's structure and ground state.", "A measured crystal that otherwise matches it is reported with a distortion to a lower symmetry, which the calculated one lacks.", "The gap of a halide in r²SCAN+rVV10 is typically 25 to 35% too narrow, by our tests.", "With spin–orbit coupling a gap in r²SCAN+rVV10 is usually too narrow, so it needn't be nearer the real one than the gap without."], "values": {"surface_energy_J_per_m2": 0.16, "ionisation_energy_eV": 5.23, "electron_affinity_eV": 3.0, "ionisation_energy_hse06_eV": 5.56, "electron_affinity_hse06_eV": 2.73, "gap_at_face_eV": 2.11, "filled_surface_states_above_valence_top_eV": 0.12, "tensile_surface_stress_averaged_over_directions_N_per_m": 0.1, "outer_atoms_move_out_from_slab_middle_A": {"Cs": -0.24}}, "structure": {"cell": {"a": 7.735, "b": 8.29, "c": 11.008, "beta": 110.67}, "sites": [["Cs", "2e", 0.1935, 0.25, 0.0357], ["Cs", "2e", 0.2991, 0.25, 0.5915], ["Hg", "2e", 0.8126, 0.25, 0.222], ["I", "2e", 0.5779, 0.25, 0.3635], ["I", "2e", 0.6376, 0.25, 0.9469], ["I", "4f", 0.0514, 0.5169, 0.2863]], "relaxed_in": "r²SCAN+rVV10", "starting_structure": "a calculated one from the Materials Project", "slab": {"atoms": 42, "thickness_A": 30.9, "surface_cell": {"a": 7.74, "b": 8.29, "gamma": 90.0}}}, "ground_state": {"method": "r²SCAN+rVV10", "program": "dft", "energy_above_hull_meV_per_atom": 0, "magnetic_order": "none"}, "notes_on_the_results": {"notes": ["The values leave out spin–orbit coupling, which takes the crystal's gap from 2.23 to 2.05 eV, and can move both band edges."]}, "run_times": {"this_property": ["The learned potential PET-OMat, first guess at the structure, which DFT may not use (14 atoms): 9 s on 4 vCPUs (Intel Xeon).", "The learned potential PET-OMat, screening and relaxations of candidate slabs, 3 runs (at most 128 atoms): from 50 s (1 face) to 7.2 min (14 faces) on 16 vCPUs (AMD EPYC), summing to 8.9 min.", "r²SCAN+rVV10 relaxation in a fixed cell, 6 runs (cell with vacuum): from 34 s (42 atoms, 4 k-points, 4 steps) to 74 s (42 atoms, 6 k-points, 11 steps) on 16 vCPUs (AMD EPYC), summing to 4.5 min.", "r²SCAN+rVV10 single point, 8 runs (cell with vacuum): from 16 s (28 atoms, 6 k-points) to 31 s (42 atoms, 6 k-points) on 16 vCPUs (AMD EPYC), summing to 2.8 min.", "r²SCAN+rVV10 single point, 4 runs: from 12 s (14 atoms, 18 k-points) to 28 s (28 atoms, 4 k-points, cell with vacuum) on 4 vCPUs (AMD EPYC), summing to 73 s.", "r²SCAN+rVV10 single point with band energies, 3 runs (42 atoms, cell with vacuum): from 56 s (6 k-points, bands at 14 k-points) to 67 s (9 k-points, bands at 16 k-points) on 16 vCPUs (AMD EPYC), summing to 3.1 min.", "r²SCAN+rVV10 single point with band energies, 2 runs (14 atoms, bands at 1 k-point): 11 s (12 k-points) and 13 s (18 k-points) on 4 vCPUs (AMD EPYC).", "HSE06 single point with band energies (14 atoms, 18 k-points, bands at 1 k-point): 19 s on 32 vCPUs (AMD EPYC).", "HSE06 single point, 3 runs (28 atoms, 4 k-points, cell with vacuum): 64 to 90 s each on 16 vCPUs (AMD EPYC), summing to 3.7 min.", "Together these used 6.4 vCPU-hours.", "These runs were for 3 cuts of its faces together."]}}